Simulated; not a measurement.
{"formula": "Co3In2S2", "space_group": "R-3m", "property": "Bader charges", "method": {"name": "r²SCAN, with Bader's analysis of the density", "program": "our DFT code", "known_error": "In our tests on over 100 crystals, our DFT code's and VASP's mean charges of an element differed by 0.01 e in the median, and by about 0.3 e at most, in perchlorates, where our DFT code's match a calculation with all the electrons."}, "notes": ["Sites are numbered by element in the order of the structure's list, and are given only where an element's atoms differ by 0.05 e or more.", "A Bader charge is not an oxidation state: in a salt it's usually smaller, and in an alloy it also counts how the atoms share the space.", "Our own script averages the atoms' charges, and gives any maximum of the density on a bond between two like atoms of a non-metal or metalloid to those atoms.", "Electrons between the atoms, as in an electride, count as an atom's unless the density has a maximum there.", "The remaining notes are on the crystal's structure and ground state.", "r²SCAN can give a metal moments that are too large, or that the real one lacks, and can choose the wrong order.", "r²SCAN puts the magnetic metals Cr, Fe and Co too low in energy beside many of their compounds, so this crystal's energy above the hull may be too high."], "caution": "The crystal's structure or ground state is in some doubt; see the notes after the results.", "values": {"mean_charges_e": {"Co": 0.11, "In": 0.63, "S": -0.8}, "charges_of_unlike_sites_e": {"In1": 0.69, "In2": 0.57}, "mean_basin_volumes_Å3": {"Co": 12.0, "In": 18.2, "S": 19.3}}, "structure": {"cell": {"a": 5.302, "c": 13.696}, "sites": [["Co", "9d", 0.5, 0, 0.5], ["In", "3a", 0, 0, 0], ["In", "3b", 0, 0, 0.5], ["S", "6c", 0, 0, 0.2779]], "relaxed_in": "r²SCAN", "starting_structure": "a measured one from the Crystallography Open Database"}, "ground_state": {"method": "r²SCAN", "program": "our DFT code", "energy_above_hull_meV_per_atom": 74, "magnetic_order": "antiferromagnetic"}, "notes_on_the_results": {"notes": ["The remaining notes are on the crystal's structure and ground state.", "In its magnetic order, a distortion strains the crystal by up to 0.6% and shifts atoms by up to 0.03 Å, which is averaged out in the structure that is given.", "The ground state's bands, in r²SCAN, touch or overlap only slightly, and that functional can close a real gap."]}, "run_times": {"this_property": ["Our DFT code, r²SCAN single point with Bader charges (14 atoms, 512 k-points, spin-polarised): 80 s on 16 vCPUs (AMD EPYC)."]}}